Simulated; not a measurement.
{"formula": "Rb3Sc3ThTe8", "space_group": "R-3m", "property": "relaxed structure and formation energy", "method": {"name": "r²SCAN+rVV10", "program": "our DFT code"}, "notes": ["A learned potential took the relaxation's first steps, and DFT finished it. No distortion of lower symmetry was looked for, except any that an order of spins or orbitals brings, so the crystal may be unstable against one.", "The values with spin–orbit coupling rest on a further run, with no atom moved. All the others leave it out. In our tests on ThN and ThTe, the coupling raised the formation energy by 0.01 eV per atom in our DFT code, but by 0.06 and 0.03 in VASP.", "The hull is built from a list of measured and predicted phases of these elements, in the same method. Most of those were relaxed by a learned potential and then loosely by DFT, which in a few left the potential's cell as it was.", "In our tests the cohesive energies of 22 transition metals missed by 0.4 eV per atom on average, and a compound carries its elements' errors in proportion.", "In our tests the cohesive energies of Th to Cm missed by up to 1 eV per atom.", "A label such as Te1 counts that element's sites, in the structure's order.", "The formation energy is relative to bcc Rb, hcp Sc (ferromagnetic in r²SCAN+rVV10, unlike the real metal; the moments lower that metal by about 40 meV per Sc atom), fcc Th and trigonal Te.", "Our list of phases has no other structure of this formula, so none was compared.", "Thorium has no stable isotope, so this crystal is radioactive.", "Without spin–orbit coupling, a narrow gap in r²SCAN+rVV10 of a compound of Sb, Te, Hg or Tl can be too wide as well as too narrow.", "With spin–orbit coupling a gap in r²SCAN+rVV10 is usually too narrow, so it needn't be nearer the real one than the gap without."], "values": {"formation_energy_eV_per_atom": -1.461, "energy_above_hull_meV_per_atom": 7, "cohesive_energy_eV_per_atom": 4.23, "band_gap_eV": 1.19, "gap_is_direct": true, "least_direct_gap_eV": 1.19, "density_g_per_cm3": 5.0, "volume_Å3_per_atom": 36.38, "magnetic_order": "none", "formation_energy_with_spin_orbit_eV_per_atom": -1.455, "band_gap_with_spin_orbit_eV": 0.9, "least_direct_gap_with_spin_orbit_eV": 0.9, "dimensions_of_bonding": 3, "is_polar": false, "nearest_neighbours_Å": {"Sc–Te": 2.96, "Th–Te": 3.13, "Rb–Te": 3.61}, "neighbours": {"Rb": "6 Te (4 at 3.61 and 2 at 3.62 Å)", "Sc": "6 Te at 2.96 Å [ScTe₆ octahedron, angles 86 to 94°]", "Th": "6 Te at 3.13 Å [ThTe₆ octahedron, angles 87 to 93°]", "Te1": "3 Sc at 2.96 Å and 3 Rb at 3.62 Å", "Te2": "2 Sc at 2.96 Å, 1 Th at 3.13 Å and 2 Rb at 3.61 Å"}, "lowest_mixture_of_other_formulas": [{"formula": "RbSc3Te5", "space_group": "C2/m", "share_of_atoms": 0.6, "formation_energy_eV_per_atom": -1.473, "structure_is_by_analogy": true}, {"formula": "Rb2ThTe3", "space_group": "C2/m", "share_of_atoms": 0.4, "formation_energy_eV_per_atom": -1.46, "structure_is_by_analogy": true}], "energy_above_that_mixture_meV_per_atom": 7}, "structure": {"cell": {"a": 8.616, "c": 25.462}, "sites": [["Rb", "9d", 0.5, 0, 0.5], ["Sc", "9e", 0.5, 0, 0], ["Th", "3a", 0, 0, 0], ["Te", "6c", 0, 0, 0.27], ["Te", "18h", 0.1573, 0.8427, 0.6001]], "relaxed_in": "r²SCAN+rVV10", "before_relaxation": {"source": "a calculated one from the Alexandria database", "space_group": "R-3m", "cell": {"a": 8.681, "c": 25.904}, "sites": [["Rb", "9d", 0.5, 0, 0.5], ["Sc", "9e", 0.5, 0, 0], ["Th", "3a", 0, 0, 0], ["Te", "6c", 0, 0, 0.2708], ["Te", "18h", 0.1576, 0.8424, 0.6013]]}}, "notes_on_the_results": {"notes": ["Through its 6 Te, Sc shares edges with 4 Sc and 2 Th. Through its 6 Te, Th shares edges with 6 Sc. That count leaves out Rb.", "No moments survive from a start with parallel spins.", "The band gap is direct, at Γ."], "on_the_method": {"known_error": "On compounds with a large volume per atom in our tests, it missed measured formation enthalpies by 0.06 eV per atom and volumes by 1.7% on average. Its competing phases and elements may have used any of our builds. Put on one zero, their energies agreed within 0.13 meV per atom in nine of ten, but about one magnetic run in fifty ended in another state."}}, "run_times": {"relaxation_and_ground_state": ["The learned potential PET-MAD, first guess at the structure, which DFT may not use (15 atoms): 14 s on 4 vCPUs (AMD EPYC).", "Our DFT code, r²SCAN+rVV10 single point, 2 runs (15 atoms): 13 s (16 k-points) and 34 s (25 k-points, spin-polarised) on 4 vCPUs (Intel Xeon).", "Our DFT code, r²SCAN+rVV10 relaxation, 2 runs (15 atoms): 10 s (25 k-points, 5 steps) and 15 s (108 k-points, 2 steps) on 16 vCPUs (Intel Xeon).", "Our DFT code, r²SCAN+rVV10 single point with band energies (15 atoms, 25 k-points, bands at 28 k-points): 9 s on 16 vCPUs (Intel Xeon).", "Our DFT code, r²SCAN+rVV10 single point with band energies (15 atoms, 25 k-points, bands at 3 k-points): 16 s on 4 vCPUs (Intel Xeon).", "Our DFT code, r²SCAN+rVV10+SOC single point with band energies, 2 runs (15 atoms, 16 k-points): 15 s (bands at 7 k-points) and 21 s (with a search for the band edges over many further k-points) on 16 vCPUs (Intel Xeon).", "Together these used 24 vCPU-minutes."]}}